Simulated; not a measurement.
{"formula": "TaIrSe4", "space_group": "Cm", "property": "one free layer's structure and bands, and the energy to peel it off the crystal", "method": {"name": "r²SCAN+rVV10, with HSE06 for the gap that is marked so", "program": "dft", "known_error": "In our tests its exfoliation energies lay within the wide scatter of measurements for three crystals and 35% under the one measurement for a fourth, the gaps of 11 monolayers were on average a fifth narrower than tunnelling spectra give on a substrate (which itself narrows them), and the ionisation energies of three dichalcogenides were within 0.15 eV of the usual values on a substrate, so that with the narrow gaps their affinities came out 0.4 to 0.6 eV too large, while wide-gap BN's ionisation energy was 1.5 eV too small. Those tests were all without HSE06."}, "notes": ["X lies along the layer's a, and Y along its b.", "The layer is polar, so its ionisation energies and affinities are for its lower face and then its upper one, by the heights in its structure.", "The layer's other figures leave out spin–orbit coupling.", "The shortest contact between the crystal's layers is Se–Se.", "The layer was relaxed with about 14 Å of vacuum between its images, keeping its symmetry, and wasn't tested for distortions or unstable vibrations. Its cell is converged to about 0.3% by its stress, with any steps made between relaxations in fixed cells.", "The space group and the ground state are the bulk crystal's, as are the sizes of the errors in the later notes, though their warnings about the method hold for the layer too.", "The remaining notes are on the crystal's structure and ground state.", "With spin–orbit coupling a gap in r²SCAN+rVV10 is usually too narrow, so it needn't be nearer the real one than the gap without."], "caution": "Some of these results are doubtful; see the notes after them.", "values": {"exfoliation_energy_meV_per_Å2": 21.9, "exfoliation_energy_meV_per_atom": 77, "layer_band_gap_eV": 0.73, "layer_gap_is_direct": false, "layer_least_direct_gap_eV": 0.86, "layer_valence_top_at": "Γ", "layer_conduction_bottom_at": "Y", "layer_band_gap_hse06_eV": 1.08, "layer_band_gap_with_spin_orbit_eV": 0.61, "layer_ionisation_energy_eV": [5.51, 5.57], "layer_electron_affinity_eV": [4.78, 4.84], "layer_step_in_vacuum_level_eV": 0.06, "layer_magnetic_order": "none", "layer_thickness_between_outermost_nuclei_Å": 3.51, "layer_strain_when_freed_percent": {"least": -0.2, "greatest": 0.0}, "layer_spacing_in_the_crystal_Å": 6.28, "shortest_contact_between_layers_Å": 3.65}, "structure": {"free_layer": {"layer_group_in_its_standard_setting": "pm11", "cell": {"a": 3.589, "b": 5.848, "gamma": 90.0}, "columns": ["element", "x", "y", "height_Å"], "atoms": [["Ir", 0.0, 0.0563, 0.078], ["Ta", 0.5, 0.6585, -0.037], ["Se", 0.0, 0.7588, -1.754], ["Se", 0.5, 0.2468, -1.255], ["Se", 0.0, 0.4275, 1.379], ["Se", 0.5, 0.9429, 1.754]], "relaxed_in": "r²SCAN+rVV10"}, "bulk_crystal": {"cell": {"a": 12.976, "b": 3.595, "c": 5.847, "beta": 104.41}, "sites": [["Ir", "2a", 0, 0, 0], ["Ta", "2a", 0.4908, 0, 0.598], ["Se", "2a", 0.1027, 0, 0.4283], ["Se", "2a", 0.394, 0, 0.1318], ["Se", "2a", 0.6336, 0, 0.9621], ["Se", "2a", 0.8543, 0, 0.6221]], "relaxed_in": "r²SCAN+rVV10", "starting_structure": "a calculated one from the Alexandria database"}}, "ground_state": {"method": "r²SCAN+rVV10", "program": "dft", "energy_above_hull_meV_per_atom": 10, "magnetic_order": "none"}, "notes_on_the_results": {"notes": ["Those differ slightly, which adds to the error of any difference between the runs, and can by itself fail a check.", "Where the edges lie is less sure than the gap, since other valleys may come close.", "In HSE06, by the DFT code, at the same positions and without spin–orbit coupling or a dipole correction, the layer's gap is 1.08 eV, indirect by 0.13 eV. The crystal's gap in HSE06 is 0.87 eV.", "In the DFT code's r²SCAN+rVV10, with no dipole correction, the layer's gap is 0.61 eV with spin–orbit coupling and 0.73 eV without.", "The remaining notes are on the crystal's structure and ground state.", "The crystal lies 10 meV per atom above another structure of this formula, one built by analogy with a form of TaIrTe₄, in space group Pmn2_1.", "At its size, the gap in r²SCAN+rVV10 is typically 20 to 40% too narrow, by our tests, and can be under half the real one."]}, "run_times": {"this_property": ["r²SCAN+rVV10 single point, 2 runs (6 atoms): 21 s (54 k-points, cell with vacuum) and 48 s (324 k-points) on 4 vCPUs (AMD EPYC).", "r²SCAN+rVV10 relaxation in a fixed cell, 4 runs (6 atoms, 54 k-points, cell with vacuum): from 9 s to 10 s (both of those: 5 steps) on 16 vCPUs (AMD EPYC), summing to 39 s.", "r²SCAN+rVV10 single point (6 atoms, 324 k-points): 13 s on 16 vCPUs (AMD EPYC).", "r²SCAN+rVV10 single point, 7 runs (6 atoms): from 11 s (30 k-points) to 66 s (324 k-points) on 4 vCPUs, summing to 3.6 min.", "r²SCAN+rVV10 single point with band energies, 2 runs (6 atoms, 54 k-points, bands at 114 k-points, cell with vacuum): 12 to 15 s each on 16 vCPUs (AMD EPYC).", "r²SCAN+rVV10 single point with band energies, 4 runs (6 atoms, 54 k-points, cell with vacuum): from 15 s (bands at 10 k-points) to 26 s (bands at 35 k-points) on 4 vCPUs, summing to 83 s.", "HSE06 single point with band energies (6 atoms, 70 k-points, bands at 3 k-points): 25 s on 32 vCPUs (AMD EPYC).", "HSE06 single point with band energies (6 atoms, 135 k-points, bands at 6 k-points): 28 s on 16 vCPUs (AMD EPYC).", "HSE06 single point (6 atoms, 70 k-points): 23 s on 32 vCPUs (AMD EPYC).", "HSE06 single point (6 atoms, 135 k-points): 62 s on 16 vCPUs (AMD EPYC).", "r²SCAN+rVV10+SOC single point with band energies, 2 runs (6 atoms, 30 k-points): 14 s (bands at 13 k-points) and 23 s (with a search for the band edges over many further k-points) on 16 vCPUs (AMD EPYC).", "Together these used 1.8 vCPU-hours."]}}